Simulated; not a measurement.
{"formula": "K2AgRhCl6", "space_group": "P-3m1", "property": "electric field gradients and quadrupole couplings", "method": {"name": "r²SCAN+rVV10", "program": "dft", "known_error": "In our tests on 74 crystals, 83 quadrupole couplings of various elements lay typically 10% from the measured ones, and within 25% four times in five, though small ones can be far off."}, "notes": ["The gradients are for atoms at rest. Vzz is the tensor's principal value of largest size. A coupling is the size of eQVzz/h, for the isotope's tabulated quadrupole moment Q (Stone, IAEA, INDC(NDS)-0833, 2021).", "The remaining notes are on the crystal's structure and ground state.", "r²SCAN+rVV10 puts Cu's and Ag's filled d levels too high, so such a compound's gap is typically 1 to 2 eV too narrow, and can close."], "structure": {"cell": {"a": 6.8, "c": 6.552}, "sites": [["K", "2d", "1/3", "2/3", 0.3185], ["Ag", "1a", 0, 0, 0], ["Rh", "1b", 0, 0, 0.5], ["Cl", "6i", 0.1634, 0.8366, 0.7081]], "relaxed_in": "r²SCAN+rVV10", "starting_structure": "a calculated one, made by putting other elements into a structure from the Materials Project or the Crystallography Open Database and relaxing it with the learned potential PET-OMat"}, "values": {"sites": {"K": {"Vzz_1e21_V_per_m2": 0.73, "asymmetry": 0.0, "isotope": "39K", "quadrupole_coupling_size_MHz": 1.07, "highest_NQR_line_MHz": 0.533}, "Ag": {"Vzz_1e21_V_per_m2": -3.25, "asymmetry": 0.0}, "Rh": {"Vzz_1e21_V_per_m2": 1.65, "asymmetry": 0.0}, "Cl": {"Vzz_1e21_V_per_m2": 16.4, "asymmetry": 0.29, "Vzz_axis": "towards a neighbouring Rh", "isotope": "35Cl", "quadrupole_coupling_size_MHz": 32.3, "highest_NQR_line_MHz": 16.4}}}, "ground_state": {"method": "r²SCAN+rVV10", "program": "dft", "energy_above_hull_meV_per_atom": 29, "magnetic_order": "none"}, "notes_on_the_results": {"notes": ["By Löwdin's projections, Cl's p orbital along the axis of Vzz holds 1.64 electrons, and the two across it 1.94 each on average. These counts move charge from anions to cations, so they compare only between sites with like neighbours, and to about 0.03 electron. In our tests such counts followed large changes of a gradient, but not always those of about 10%."]}, "run_times": {"this_property": ["r²SCAN+rVV10 single point with electric field gradients (10 atoms, 180 k-points): 23 s on 4 vCPUs (Intel Xeon).", "r²SCAN+rVV10 single point (10 atoms, 180 k-points): 25 s on 4 vCPUs (Intel Xeon).", "Together these used 3.2 vCPU-minutes."]}}